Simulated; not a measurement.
{"material": "Im-3m Cr(100) on Cmce KO(010)", "family": "metals on semiconductors and insulators", "design": {"substrate": "KO", "film": "Cr", "fit": 1}, "method": "One abrupt interface between two stoichiometric slabs in vacuum, at 0 K, with the film strained to the substrate. Indices are on the axes of each space group's standard setting. Each crystal was relaxed beforehand in r²SCAN+rVV10 in VASP. The learned potential PET-MAD ranked its faces and endings, and with D3 chose the arrangement, and but for magnetic metals and some other magnets set the film's thinning and inner displacements and each slab's far face, which DFT holds as they are. r²SCAN+rVV10 in our DFT code (PAW, 480 eV, dipole correction) relaxed up to 6 Å on each side of the interface, and the same atoms of each slab alone, for up to three pairs of endings. The values are those of the pair with the highest work of separation less the cost of its two cuts, which is the potential's less what the bare slabs gain in DFT. Band edges are those of the unstrained bulk crystals in HSE06, plus any spin–orbit shift from r²SCAN in VASP, lined up by the atoms' potentials in each slab's middle, and followed to the interface along any field there.", "check_against_measurements": {"summary": "The barriers were compared with published measurements on 249 pairs, whatever face was measured and with a pair's two barriers related by its measured gap, and were 0.45 eV off for electrons and 0.53 for holes (root mean square), with the largest misses on wide gaps. Their differences between two substrates under one metal beat predicting none, though for electrons only narrowly without the gaps of over 5 eV, but those between two metals on one substrate didn't: they were 0.44 eV off against 0.38, though 70% of those measured at 0.2 eV or more had the right sign. The works were compared with those of 62 pairs, mostly from liquid drops on ceramics or glass and then raised by 28% (the median by which the solid metals' calculated surface energies exceed their liquids' measured surface tensions), and were 0.76 J/m² too high on average, most of all on nitrides, SiC and diamond, and their differences were worse than predicting none (1.04 against 0.54 J/m²). The dipole is unchecked. Where two metals' barriers were calculated to differ by 0.65 eV or more, the measured difference was typically a third of that, so a ranking of metals is the calculation's, and may not hold in real contacts. The 25 electron barriers that were calculated at 0.6 eV or less, with 1.5 eV or more for holes, were 0.5 eV too low on average. About a fifth of the library was added after this comparison: most of its magnets, ordered alloys and semimetals, every crystal of over 24 atoms, and those with Pr, Nd or a noble gas. Eleven electron barriers with those metals, seven of them Cr's, were then 0.77 eV off, or 0.43 without Cr on BN, which was 2.2 eV too low. Three more were stopped unfinished.", "properties": {"electron barrier": {"bar": "missed, with an error in a change of substrate of 0.63 eV, against a bar of 0.40 and 1.31 for predicting no change", "least_change_taken_as_resolved": "0.65 eV"}, "hole barrier": {"bar": "missed, with an error in a change of substrate of 0.80 eV, against a bar of 0.40 and 1.71 for predicting no change", "least_change_taken_as_resolved": "0.8 eV"}}, "failed": {"a barrier's change between two metals on one substrate": "an error of 0.44 eV, against a bar of 0.40 and 0.38 for predicting no change", "work of separation": "an error in a change of 1.04 J/m², against a bar of 0.45 and 0.54 for predicting no change"}}, "known_limit": "Against measurements of liquid metals on crystals with a gap, this method's works of separation did worse than predicting no change. They are those of ideal, clean faces, and can be many times the measured ones, above all on diamond, SiC and nitrides.", "warnings": ["r²SCAN makes chromium's moments several times too large, and its real order is a spin-density wave, so these values needn't be real chromium's.", "Chromium's calculated lattice constant is 2.3% over the measured one, so the strains aren't real chromium's.", "Nothing tests how far the two crystals would react in time, or whether this interface could be grown. Other faces, endings or oxygen contents can give very different values."], "caution": "Some of these results are doubtful; see the notes after them.", "substrate": {"formula": "KO", "space_group": "Cmce", "lattice_lengths_A": [6.664, 6.911, 6.423], "face": "(010)", "cells_in_the_ending": 1, "outer_planes_before_relaxing": "K₂, O₂ at 0.5 Å, O₂ at 1.7 Å, K₂ at 2.2 Å", "on_the_relaxed_bare_face": "each element's outermost atom lies at a depth of 0.0 Å for K and 0.3 Å for O", "hse06_gap_eV": 4.24, "r2scan_rvv10_gap_without_spin_orbit_coupling_eV": 2.93, "spin_orbit_coupling_included": false, "bare_ionisation_energy_eV": 3.51, "bare_electron_affinity_eV": -0.73}, "film": {"formula": "Cr", "space_group": "Im-3m", "lattice_lengths_A": [2.951, 2.951, 2.951], "face": "(100)", "cells_in_the_ending": 1, "outer_planes_before_relaxing": "Cr, Cr at 1.5 Å, Cr at 3.0 Å", "space_group_note": "The group is that without the spins. The cell was relaxed in a magnetic order of lower symmetry.", "note": "The lattice lengths are the unstrained crystal's, and the bare levels the strained film's.", "bare_work_function_eV": 3.82}, "fit": "5 cells of Cr(100) on 1 of KO(010), with [02-1] along [001], in 42.8 Å² and 88 atoms; the film is strained by +1.0% and −2.6% in the plane and +0.9% along its normal", "values": {"electron_barrier_eV": 1.44, "hole_barrier_eV": 2.79, "work_of_separation_J_per_m2": 0.54, "shortest_distance_across_A": 2.08, "interface_dipole_eV": 3.11}, "standard_errors": {}, "definitions": {"electron_barrier_eV": "The substrate's conduction edge less the Fermi level.", "hole_barrier_eV": "The Fermi level less the substrate's valence edge.", "work_of_separation_J_per_m2": "The energy to part the interface into two relaxed slabs, with the film still strained.", "shortest_distance_across_A": "The shortest distance between an atom of the substrate and one of the film.", "interface_dipole_eV": "How far joining raises the film's levels against the substrate's, from where a common vacuum level puts them."}, "search": ["the learned potential PET-MAD, with D3's dispersion, relaxed 32 placings, and has a work of separation of 0.42 J/m² for this one", "KO ends, before relaxing and in one cell of its face, in K₂, O₂ at 0.5 Å, O₂ at 1.7 Å, K₂ at 2.2 Å", "Cr ends, before relaxing and in one cell of its face, in Cr, Cr at 1.5 Å, Cr at 3.0 Å", "the potential has no spin, and was given V in place of Cr", "in the search, magnetic Cr kept its bulk's structure throughout"], "other_endings": [], "bonding": "shortest distance across 2.08 Å (Cr–O, the film's atom first); contacts within 1.17 times their covalent radii and 0.7 Å of both atoms' shortest: Cr–O 2.3 per nm² at 2.08 Å, Cr–K 14.0 per nm² at 3.12–3.46 Å", "magnetism": ["bulk Cr is antiferromagnetic, with 2.7 µB on Cr, which came lowest from 3 collinear starts in VASP's r²SCAN before it was relaxed, by 293 meV for each magnetic atom; longer and non-collinear orders weren't tried, and the real crystal's may differ", "in our DFT code's spheres, which differ from VASP's, its magnetic atoms nearest the interface have 2.8 to 3.2 µB on Cr, against 3.2 µB on Cr at the bare face; inside the slab they have 2.5 µB on Cr", "Cr's cells are counted as magnetic ones, and its slab's moments needn't cancel", "with spins started as in the bulk, the joined cell has 0.0 µB, and its parts 0.0"], "moments_of_the_structures_atoms_bohr_magnetons": [0.0, 0.0, -0.0, -0.0, 0.0, 0.0, 0.0, 0.0, 0.0, 0.0, -0.0, -0.0, 0.0, 0.0, 0.0, 0.0, 0.0, 0.0, 0.0, 0.0, 0.0, 0.0, 0.0, 0.0, 0.0, 0.0, 0.0, 0.0, 0.0, 0.0, 0.0, 0.0, 0.0, 0.0, 0.0, 0.0, 0.0, 0.0, 0.0, 0.0, 0.0, 0.0, 0.04, 0.02, 0.01, -0.01, 0.02, 0.02, -3.26, 2.62, -2.45, 2.46, -2.45, 2.45, -2.58, 3.16, -3.26, 2.62, -2.45, 2.46, -2.44, 2.43, -2.53, 2.82, -3.26, 2.62, -2.45, 2.47, -2.44, 2.47, -2.59, 3.17, -3.26, 2.62, -2.45, 2.47, -2.44, 2.45, -2.48, 3.15, -3.26, 2.62, -2.45, 2.47, -2.43, 2.46, -2.58, 3.1], "structure": {"cell_A": [[6.424, 0.0, 0.0], [0.0, 6.664, 0.0], [0.0, 0.0, 46.08]], "symbols": "K K O O O O K K K K O O O O K K K K O O O O K K K K O O O O K K K K O O O O K K K K O O O O K K Cr Cr Cr Cr Cr Cr Cr Cr Cr Cr Cr Cr Cr Cr Cr Cr Cr Cr Cr Cr Cr Cr Cr Cr Cr Cr Cr Cr Cr Cr Cr Cr Cr Cr Cr Cr Cr Cr Cr Cr", "substrate_atoms": 48, "positions_from_the_learned_potential_A": [[4.82, 1.67, 6.71], [4.81, 5.01, 6.71], [0.31, 0.0, 7.07], [2.9, 3.34, 7.06], [5.89, 0.0, 8.33], [3.75, 3.33, 8.33], [1.61, 5.01, 8.66], [1.6, 1.67, 8.67], [4.82, 5.0, 10.08], [4.81, 1.67, 10.08], [0.44, 3.33, 10.49], [2.77, 6.66, 10.49], [5.98, 3.33, 11.71], [3.66, 0.0, 11.71], [1.61, 1.67, 12.2], [1.61, 5.0, 12.2], [4.82, 1.67, 13.45], [4.82, 5.0, 13.45], [0.44, 0.0, 13.94], [2.77, 3.33, 13.94], [5.98, 0.0, 15.17], [3.66, 3.33, 15.17], [1.61, 5.0, 15.65], [1.61, 1.67, 15.65], [4.82, 5.0, 16.91], [4.82, 1.67, 16.91], [0.44, 3.33, 17.4], [2.77, 0.0, 17.4], [5.98, 3.33, 18.62], [3.66, 0.0, 18.62], [1.61, 1.67, 19.11], [1.61, 5.0, 19.11], [4.82, 1.67, 20.36], [4.82, 5.0, 20.36], [0.44, 0.0, 20.85], [2.77, 3.33, 20.85], [5.98, 6.66, 22.07], [3.66, 3.33, 22.07], [1.63, 5.04, 22.48], [1.58, 1.71, 22.48], [4.69, 4.92, 23.92], [4.96, 1.58, 23.91], [0.52, 3.51, 24.2], [2.7, 0.18, 24.17], [6.21, 3.26, 25.47], [3.42, 6.61, 25.45], [2.21, 2.26, 25.74], [1.03, 5.56, 25.74], [4.91, 3.81, 39.37], [5.55, 5.81, 37.88], [4.91, 3.81, 36.4], [5.55, 5.81, 34.91], [4.91, 3.81, 33.42], [5.55, 5.81, 31.93], [4.91, 3.81, 30.44], [5.55, 5.81, 28.95], [6.19, 1.14, 39.37], [0.41, 3.14, 37.88], [6.19, 1.14, 36.4], [0.41, 3.14, 34.91], [6.19, 1.14, 33.42], [0.41, 3.14, 31.93], [6.19, 1.14, 30.44], [0.41, 3.14, 28.95], [2.34, 2.48, 39.37], [2.98, 4.48, 37.88], [2.34, 2.48, 36.4], [2.98, 4.48, 34.91], [2.34, 2.48, 33.42], [2.98, 4.48, 31.93], [2.34, 2.48, 30.44], [2.98, 4.48, 28.95], [3.62, 6.48, 39.37], [4.27, 1.81, 37.88], [3.62, 6.48, 36.4], [4.27, 1.81, 34.91], [3.62, 6.48, 33.42], [4.27, 1.81, 31.93], [3.62, 6.48, 30.44], [4.27, 1.81, 28.95], [1.05, 5.14, 39.37], [1.7, 0.48, 37.88], [1.05, 5.14, 36.4], [1.7, 0.48, 34.91], [1.05, 5.14, 33.42], [1.7, 0.48, 31.93], [1.05, 5.14, 30.44], [1.7, 0.48, 28.95]], "relaxed_positions_A": [[4.82, 1.67, 6.71], [4.81, 5.01, 6.71], [0.31, 0.0, 7.07], [2.9, 3.34, 7.06], [5.89, 0.0, 8.33], [3.75, 3.33, 8.33], [1.61, 5.01, 8.66], [1.6, 1.67, 8.67], [4.82, 5.0, 10.08], [4.81, 1.67, 10.08], [0.44, 3.33, 10.49], [2.77, 6.66, 10.49], [5.98, 3.33, 11.71], [3.66, 0.0, 11.71], [1.61, 1.67, 12.2], [1.61, 5.0, 12.2], [4.82, 1.67, 13.45], [4.82, 5.0, 13.45], [0.44, 0.0, 13.94], [2.77, 3.33, 13.94], [5.98, 0.0, 15.17], [3.66, 3.33, 15.17], [1.61, 5.0, 15.65], [1.61, 1.67, 15.65], [4.82, 5.0, 16.91], [4.82, 1.67, 16.91], [0.44, 3.33, 17.4], [2.77, 0.0, 17.4], [5.98, 3.33, 18.62], [3.66, 0.0, 18.62], [1.61, 1.67, 19.11], [1.61, 5.0, 19.11], [4.82, 1.67, 20.36], [4.82, 5.0, 20.36], [0.44, 0.0, 20.85], [2.77, 3.33, 20.85], [6.0, 6.66, 22.08], [3.63, 3.34, 22.09], [1.59, 5.0, 22.44], [1.56, 1.72, 22.41], [4.62, 4.89, 23.97], [5.07, 1.55, 23.99], [0.45, 3.48, 24.3], [2.82, 0.19, 23.98], [6.19, 3.38, 25.67], [3.36, 6.67, 25.38], [2.41, 2.39, 25.37], [0.97, 5.77, 25.37], [4.82, 3.93, 38.32], [5.47, 5.93, 36.83], [4.82, 3.93, 35.35], [5.47, 5.93, 33.86], [4.83, 3.93, 32.37], [5.47, 5.93, 30.91], [4.83, 3.93, 29.39], [5.41, 5.96, 27.98], [6.11, 1.27, 38.32], [0.33, 3.27, 36.83], [6.11, 1.27, 35.35], [0.33, 3.27, 33.86], [6.11, 1.27, 32.37], [0.33, 3.27, 30.86], [6.12, 1.28, 29.39], [0.27, 3.29, 27.69], [2.26, 2.6, 38.32], [2.9, 4.6, 36.83], [2.26, 2.6, 35.35], [2.9, 4.6, 33.86], [2.25, 2.6, 32.37], [2.9, 4.6, 30.9], [2.24, 2.62, 29.35], [2.93, 4.63, 27.97], [3.54, 6.6, 38.32], [4.18, 1.94, 36.83], [3.54, 6.6, 35.35], [4.18, 1.94, 33.86], [3.54, 6.6, 32.39], [4.18, 1.94, 30.9], [3.55, 6.6, 29.45], [4.2, 1.91, 27.97], [0.97, 5.27, 38.32], [1.61, 0.6, 36.83], [0.97, 5.27, 35.35], [1.61, 0.6, 33.86], [0.97, 5.27, 32.37], [1.61, 0.61, 30.91], [0.97, 5.25, 29.36], [1.64, 0.59, 28.03]], "largest_force_eV_per_A": 0.079}, "notes_on_the_results": {"warnings": ["The slab of KO carries a field, by which its levels are put 0.23 eV lower at the interface than in its middle. The values are less sure for that.", "The joined cell has rearranged, moving an atom of K in KO by 1.3 Å, and another search could end elsewhere."]}, "run_times": ["structure search with the learned potential PET-MAD and D3 (88 atoms): 144 s on 16 vCPUs (AMD EPYC).", "r²SCAN+rVV10 potentials and edges of a bulk crystal in our DFT code (8 atoms): 4 s on 16 vCPUs (AMD EPYC).", "HSE06 band edges of a bulk crystal in our DFT code (8 atoms): 7 s on 16 vCPUs (AMD EPYC).", "r²SCAN+rVV10 relaxation of a slab in our DFT code, 4 runs (40 to 88 atoms): 68 to 3,687 s each on 16 vCPUs (AMD EPYC, Intel Xeon).", "r²SCAN+rVV10 single point of a slab in our DFT code (88 atoms): 717 s on 60 vCPUs (Intel Xeon).", "r²SCAN+rVV10 single point of a slab in our DFT code, 2 runs (40 to 48 atoms): 49 to 77 s each on 16 vCPUs (AMD EPYC)."]}